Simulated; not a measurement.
{"formula": "Sr5SiSb2", "space_group": "Pnma", "property": "Mössbauer parameters", "of": {"nucleus": "121Sb"}, "method": {"name": "r²SCAN+rVV10", "program": "dft", "known_error": "In our tests its isomer shifts missed 16 measured ones by 0.5 mm/s on average, and its quadrupole couplings missed 83 measured ones of various elements, three of them Sb's, by 10% in the median."}, "notes": ["The parameters are for atoms at rest. Velocities are for the γ ray of 37.13 keV. The coupling is eQVzz, for the ground level's tabulated quadrupole moment Q of −543 mb (Stone, IAEA, INDC(NDS)-0833, 2021).", "The isomer shift is against InSb, from the density at the nucleus by a straight line that is fitted to the measured shifts of 16 sites. In our tests that line put InSb itself at +0.47 mm/s, and not at zero. How well it ranks similar crystals hasn't been tested.", "Spin–orbit coupling is left out, which can move the gradients at and beside Sb. In our tests it moved some heavy elements' by next to nothing, and Bi's in Bi₂Se₃ by over half.", "Where the asymmetry is near 1, the signs and Vzz's axis say little.", "The remaining notes are on the crystal's structure and ground state.", "Without spin–orbit coupling, a narrow gap in r²SCAN+rVV10 of a compound of Sb, Te, Hg or Tl can be too wide as well as too narrow."], "values": {"sites": {"Sb": {"isomer_shift_mm_per_s": 1.4, "quadrupole_coupling_mm_per_s": -2.08, "Vzz_1e21_V_per_m2": 4.74, "asymmetry": 0.92, "Vzz_axis": "towards a neighbouring Sr"}}}, "structure": {"cell": {"a": 13.569, "b": 9.879, "c": 8.465}, "sites": [["Sr", "4c", 0.0002, 0.25, 0.0518], ["Sr", "4c", 0.194, 0.25, 0.6567], ["Sr", "4c", 0.2849, 0.25, 0.1792], ["Sr", "8d", 0.0835, 0.525, 0.3306], ["Si", "4c", 0.0066, 0.25, 0.4463], ["Sb", "8d", 0.1695, 0.0047, 0.9523]], "relaxed_in": "r²SCAN+rVV10", "starting_structure": "a guess, made by putting other elements into another crystal's structure, and relaxing or resizing it with learned potentials"}, "ground_state": {"method": "r²SCAN+rVV10", "program": "dft", "energy_above_hull_meV_per_atom": 3, "magnetic_order": "none"}, "notes_on_the_results": {"notes": ["By Löwdin's projections, Sb's valence shell holds 1.48 s and 4.04 p electrons, of which the p orbital along the axis of Vzz holds 1.33 electrons, and the two across it 1.36 each on average. These counts move charge from anions to cations, so they compare only between sites with like neighbours, and to about 0.03 electron. In our tests an imbalance of under 0.2 electron followed the gradient poorly. In a few test crystals an s electron was worth about −19 mm/s of shift, and a p electron +1."]}, "run_times": {"this_property": ["r²SCAN+rVV10 single point with electric field gradients (32 atoms, 36 k-points): 25 s on 16 vCPUs (AMD EPYC).", "r²SCAN+rVV10 single point (32 atoms, 36 k-points): 42 s on 16 vCPUs (AMD EPYC).", "Together these used 18 vCPU-minutes."]}}